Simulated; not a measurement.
{"formula": "BaLaCo2O6", "space_group": "P4/mmm", "property": "plasma frequency and Fermi velocity", "method": {"name": "r²SCAN+U (U = 2.3 eV on Co)", "program": "The DFT code and BoltzTraP2 26.3.1", "known_error": "In our tests on 28 metals, its plasma frequencies missed the measured ones by 13% in the median and were mostly too high, most of all in the magnets Fe and FeSn, at 1.7 and 2.6 times the measured."}, "notes": ["BoltzTraP2 interpolated the bands from 168 irreducible k-points. The sums over the Fermi surface are at 300 K, without spin–orbit coupling. The plasma frequency is Drude's, unscreened. All electrons are taken to have one mean free path λ, which isn't calculated. Correlations that make electrons heavier are left out.", "These figures depend on the U, and this method can leave a real Mott insulator metallic.", "These are the figures of the magnetic order that is given, and can change much with that order.", "The remaining notes are on the crystal's structure and ground state.", "r²SCAN+U can choose the wrong magnetic order, or give one to a crystal that really has none."], "caution": "The crystal's structure or ground state is in some doubt; see the notes after the results.", "values": {"plasma_frequency_eV": 2.46, "rms_fermi_velocity_1e5_m_per_s": 4.28, "resistivity_times_mean_free_path_1e-16_ohm_m2": 35.8, "lowest_plasma_frequency_eV": 2.29, "highest_plasma_frequency_eV": 2.77, "resistivity_times_mean_free_path_along_best_axis_1e-16_ohm_m2": 27.9, "resistivity_times_mean_free_path_along_worst_axis_1e-16_ohm_m2": 41.8}, "structure": {"cell": {"a": 3.953, "c": 7.661}, "sites": [["Ba", "1a", 0, 0, 0], ["La", "1b", 0, 0, 0.5], ["Co", "2h", 0.5, 0.5, 0.2508], ["O", "1c", 0.5, 0.5, 0], ["O", "1d", 0.5, 0.5, 0.5], ["O", "4i", 0, 0.5, 0.2689]], "relaxed_in": "r²SCAN+U (U = 2.3 eV on Co)", "starting_structure": "a calculated one from the Materials Project"}, "ground_state": {"method": "r²SCAN+U", "program": "dft", "energy_above_hull_meV_per_atom": 69, "magnetic_order": "antiferromagnetic"}, "notes_on_the_results": {"notes": ["The plasma frequency is 2.29 eV in the ab plane and 2.77 along c, with a root mean square of 2.46.", "The resistivity times λ is 41.8 × 10⁻¹⁶ Ω m² in the ab plane and 27.9 along c, with a harmonic mean of 35.8.", "The remaining notes are on the crystal's structure and ground state.", "Learned potentials relaxed some other structures of this formula and put them higher, and DFT didn't calculate them, so one may still be lower.", "The crystal comes out as a metal with its U, which suits insulators: a U favours moments, and an order of charges or orbitals that would open a gap can be missed."]}, "run_times": {"this_property": ["r²SCAN+U single point with band energies, 3 runs (10 atoms, 800 k-points, spin-polarised): from 22 s (bands at 72 k-points) to 76 s (bands at 320 k-points) on 16 vCPUs (AMD EPYC), summing to 2.1 min.", "BoltzTraP2, band interpolation and Boltzmann transport, 2 runs (10 atoms, 4 bands): 5 s (72 irreducible k-points) and 5 s (168 irreducible k-points) on 4 vCPUs (AMD EPYC).", "Together these used 34 vCPU-minutes."]}}